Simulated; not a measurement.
{"formula": "NiFe(PO4)2", "space_group": "R3", "property": "surface energy and work function", "of": {"face": "(0 1 -1 2)", "terminations": ["O, with O at 0.09 Å and O at 0.76 Å beneath it as cut", "2 Ni, with 2 O at 0.17 Å beneath it as cut"]}, "method": {"name": "r²SCAN on a slab", "program": "dft", "known_error": "In our r²SCAN tests on four faces of Fe and Ni, work functions were 0.25 to 1.0 eV too low, and Fe's mean surface energy matched measurement; other magnets' are untested."}, "notes": ["The slab was started in the crystal's magnetic order, and no other was tried at the face.", "The surface stress is rough: in our test on one face of a metal, it went from 0.8 to 1.9 N/m with the mesh and the thickness.", "The moments are sizes, for each element's outermost atoms, however deep those lie. Each is within a sphere whose radius is about 0.4 of its atom's shortest bond, so a change in that bond at the face changes the value by that alone.", "The cut breaks 10.0 Ni–O (1.91 to 2.11 Å) and 4.3 Fe–O (2.02 to 2.04 Å) bonds per nm², for the two new faces together.", "The slab's two sides differ, so its energy and stress are their means, and any pair of numbers is in the order of the terminations.", "In r²SCAN+U (U = 2.4 eV on Ni and 2.5 eV on Fe) the crystal has a gap of 0.30 eV. Here it's relaxed and cut without the U, which our slabs keep only for closed shells, or for magnets with a clear gap. The slab's d or f electrons may still have settled in other orbitals than the crystal's, which isn't checked directly.", "The slab's atoms weren't shaken in DFT, so any distortion that orders the orbitals at the face may have been missed. In our tests with a U on six faces whose ions have a choice of orbitals, shaking lowered two surface energies, by 12 and 23%.", "The slab is bare and stoichiometric. A learned potential (PET-OMat) chose its cut and starting positions, from which r²SCAN relaxed it, with its middle held. A reconstruction may have been missed, and no other thickness was tried.", "The remaining notes are on the crystal's structure and ground state.", "Without a U, r²SCAN can turn an insulating oxide or halide with moments into a metal.", "r²SCAN can give a metal moments that are too large, or that the real one lacks, and can choose the wrong order."], "caution": "Some of these results are doubtful; see the notes after them.", "structure": {"cell": {"a": 8.447, "c": 20.171}, "sites": [["Ni", "3a", 0, 0, 0], ["Ni", "3a", 0, 0, 0.1408], ["Ni", "3a", 0, 0, 0.5015], ["Fe", "3a", 0, 0, 0.3574], ["Fe", "3a", 0, 0, 0.6444], ["Fe", "3a", 0, 0, 0.8588], ["P", "9b", 0.0021, 0.7036, 0.7528], ["P", "9b", 0.0422, 0.3778, 0.9157], ["O", "9b", 0.0327, 0.1911, 0.9262], ["O", "9b", 0.0167, 0.1998, 0.3118], ["O", "9b", 0.003, 0.8283, 0.4268], ["O", "9b", 0.0002, 0.8017, 0.8152], ["O", "9b", 0.1354, 0.6678, 0.3568], ["O", "9b", 0.1337, 0.4795, 0.8519], ["O", "9b", 0.1812, 0.694, 0.7436], ["O", "9b", 0.1636, 0.4886, 0.2412]], "relaxed_in": "r²SCAN", "starting_structure": "a calculated one from the Alexandria database", "slab": {"atoms": 72, "thickness_A": 11.8, "surface_cell": {"a": 8.31, "b": 8.45, "gamma": 90.0}}}, "values": {"mean_surface_energy_J_per_m2": 0.59, "work_function_eV": [8.19, 6.87], "mean_tensile_surface_stress_averaged_over_directions_N_per_m": 0.4, "outer_atoms_move_out_from_slab_middle_A": [{"O": 0.23}, {"Ni": -1.0}], "moment_within_spheres_of_topmost_atoms_μB": [{"Ni": 1.0, "Fe": 3.34}, {"Ni": 1.58, "Fe": 3.76}], "their_moment_within_spheres_in_the_crystal_μB": [{"Ni": 0.47, "Fe": 3.82}, {"Ni": 1.7, "Fe": 3.66}]}, "ground_state": {"method": "r²SCAN", "program": "dft", "energy_above_hull_meV_per_atom": 70, "magnetic_order": "ferromagnetic", "kind_of_order_is_decided_in_this_method": false}, "notes_on_the_results": {"notes": ["Relaxing moves Ni atoms by up to 1.3 Å, so the values are of a face that has rearranged, and may no longer end as it was cut.", "Another cut of this face gives 0.57 J/m², as the mean of its two sides.", "The remaining notes are on the crystal's structure and ground state.", "The magnetic order is undecided, since the lowest states are too close to rank with confidence.", "The Ni and Fe ions lie on a symmetry axis and, by a rough count from the net moment, may have their d level partly filled, and no run started from a Jahn–Teller distortion that alternates from ion to ion. So r²SCAN could have missed a gap that needs such a distortion, or an order of the orbitals or charges.", "The ground state's Fermi level lies about 0.6 eV below a gap of about 0.4 eV, with 3 holes between them for every 36 atoms."]}, "run_times": {"this_property": ["The learned potential PET-OMat, first guess at the structure, which DFT may not use (36 atoms): 14 s on 4 vCPUs (AMD EPYC).", "The learned potential PET-OMat, screening and relaxations of candidate slabs, 4 runs: from 2.9 min (at most 96 atoms, 1 face) to 18 min (at most 182 atoms, 12 faces) on 16 vCPUs (AMD EPYC), summing to 29 min.", "r²SCAN relaxation in a fixed cell, 5 runs (spin-polarised, cell with vacuum): from 10 min (72 atoms, 25 k-points, 8 steps) to 57 min (144 atoms, 12 k-points, 21 steps) on 16 vCPUs (Intel Xeon), summing to 2.0 h.", "r²SCAN single point, 8 runs (spin-polarised): from 7.0 min (36 atoms, 490 k-points) to 28 min (144 atoms, 20 k-points, cell with vacuum) on 16 vCPUs (Intel Xeon), summing to 1.7 h.", "r²SCAN single point with band energies (72 atoms, 49 k-points, bands at 20 k-points, spin-polarised, cell with vacuum): 9.5 min on 16 vCPUs (Intel Xeon).", "Together these used 70 vCPU-hours.", "These runs were for 5 cuts of its faces together."]}}